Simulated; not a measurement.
{"formula": "Sr2AgZn3", "space_group": "Imm2", "property": "electric field gradients and quadrupole couplings", "method": {"name": "r²SCAN", "program": "dft", "known_error": "In our tests on 74 crystals, 83 quadrupole couplings of various elements lay typically 10% from the measured ones, and within 25% four times in five, though small ones can be far off."}, "notes": ["The gradients are for atoms at rest. Vzz is the tensor's principal value of largest size. A coupling is the size of eQVzz/h, for the isotope's tabulated quadrupole moment Q (Stone, IAEA, INDC(NDS)-0833, 2021). A site's number counts its element's sites in the structure's order."], "caution": "Some of these results are doubtful; see the notes after them.", "structure": {"cell": {"a": 4.565, "b": 8.517, "c": 7.859}, "sites": [["Sr", "4d", 0, 0.2528, 0], ["Ag", "2a", 0, 0, 0.3338], ["Zn", "2a", 0, 0, 0.6759], ["Zn", "2b", 0, 0.5, 0.3299], ["Zn", "2b", 0, 0.5, 0.6579]], "relaxed_in": "r²SCAN", "starting_structure": "a calculated one, made by putting other elements into a structure from the Materials Project or the Crystallography Open Database and relaxing it with the learned potential PET-OMat"}, "values": {"sites": {"Sr": {"Vzz_1e21_V_per_m2": -2.67, "asymmetry": 0.13, "isotope": "87Sr", "quadrupole_coupling_size_MHz": 19.7, "highest_NQR_line_MHz": 3.28}, "Ag": {"Vzz_1e21_V_per_m2": 9.68, "asymmetry": 0.07}, "Zn1": {"Vzz_1e21_V_per_m2": 6.13, "asymmetry": 0.48, "Vzz_axis": "along b", "isotope": "67Zn", "quadrupole_coupling_size_MHz": 18.1, "highest_NQR_line_MHz": 5.21}, "Zn2": {"Vzz_1e21_V_per_m2": 7.1, "asymmetry": 0.03, "Vzz_axis": "along b", "isotope": "67Zn", "quadrupole_coupling_size_MHz": 20.9, "highest_NQR_line_MHz": 6.28}, "Zn3": {"Vzz_1e21_V_per_m2": 6.55, "asymmetry": 0.33, "Vzz_axis": "along b", "isotope": "67Zn", "quadrupole_coupling_size_MHz": 19.3, "highest_NQR_line_MHz": 5.68}}}, "ground_state": {"method": "r²SCAN", "program": "dft", "energy_above_hull_meV_per_atom": 12, "magnetic_order": "none"}, "notes_on_the_results": {"notes": ["At Sr and Ag, a coarser mesh of k-points may change the gradient by up to a quarter, or by 0.04 × 10²¹ V/m² where it is small."]}, "run_times": {"this_property": ["r²SCAN single point with electric field gradients (6 atoms, 2,592 k-points): 30 s on 16 vCPUs (AMD EPYC).", "r²SCAN single point with electric field gradients (6 atoms, 1,215 k-points): 47 s on 4 vCPUs (AMD EPYC).", "Together these used 11 vCPU-minutes."]}}